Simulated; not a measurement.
{"material": "amorphous Si₀.₈Hf₀.₂O₂ on monolayer MoS₂", "family": "amorphous insulators on monolayer channels", "design": {"channel": "MoS2", "host": "Si", "guest": "Hf", "share": 0.2, "nitrogen": 0}, "what": "one cell of amorphous Si₀.₈Hf₀.₂O₂", "formula": "Hf7O70Si28", "method": "Quenched from the melt with the learned potential PET-MAD, which also gave the vibrations, and relaxed with its cell in r²SCAN (our DFT code). The gap with vibrations is from one snapshot, so its difference from the gap at rest is noisy. A gap is at Γ. It passes over one filled level for every 20 anions, and up to as many empty ones that are spread over fewer than ten atoms. The optical permittivity is from r²SCAN in VASP.", "check_against_measurements": {"summary": "This method failed its check, against 20 barriers for holes by photoemission on MoS₂ and WS₂ of one or more layers. A change of insulator was 1.31 eV off (root mean square), where 0.5 was allowed and predicting no change gives 1.28. The values were 1.0 eV off, and the worst, one each of TiO₂ and ZnO, 2.5 eV. Three changes of channel on silica were 0.95 eV off, against 0.57. Six conduction edges by internal photoemission were from 0.4 eV too low to 1.4 eV too high. These figures are from before hydrogen was tethered to the anions in the melt. The channel's gap, which the barrier for electrons subtracts, is unchecked, as are the density, the permittivity and the bonds.", "properties": {}}, "caveats": ["By our own rule, a cell is partly crystallised if its cations' strongest Bragg peak is over half a perfect crystal's. Glassy ones have 0.15 to 0.4 of it, and some lie between.", "The hybrid's gaps of these glasses can miss those of real films by about 2 eV either way. Silica's is 9.9 eV against a measured 8.9 (Afanas'ev and Stesmans, 2000)."], "quench_ps": 13.8, "partly_crystallised": false, "density_g_cm3": 3.177, "optical_permittivity_zz": 2.254, "gap_ev": {"r2scan": 5.958, "hse06": 7.127, "dielectric_dependent_pbe0": 9.738, "dielectric_dependent_pbe0_with_vibrations": 9.337}, "cations": {"Hf": {"anions_around": 5.571, "median_bond_angstrom": 2.011}, "Si": {"anions_around": 4.0, "median_bond_angstrom": 1.617}}, "largest_force_left_ev_angstrom": 0.031, "structure_from_learned_potential": {"lattice_angstrom": [[11.772, 0.0, 0.0], [0.0, 11.772, 0.0], [0.0, 0.0, 11.772]], "sites_fractional": [["O", 0.2427, 0.7299, 0.1497], ["O", 0.4059, 0.6177, 0.9077], ["O", 0.9859, 0.4036, 0.9793], ["O", 0.2633, 0.2501, 0.5886], ["O", 0.8873, 0.2206, 0.8894], ["O", 0.3157, 0.9203, 0.5229], ["O", 0.4248, 0.2087, 0.9715], ["Si", 0.0756, 0.9367, 0.9408], ["Si", 0.9352, 0.847, 0.3043], ["O", 0.0864, 0.3691, 0.555], ["Si", 0.8939, 0.5516, 0.4444], ["O", 0.8683, 0.8225, 0.4232], ["O", 0.6151, 0.5125, 0.6492], ["Si", 0.2147, 0.862, 0.4461], ["Si", 0.3423, 0.5492, 0.6061], ["O", 0.8348, 0.5657, 0.0523], ["Si", 0.4591, 0.0896, 0.6983], ["O", 0.3395, 0.0336, 0.7361], ["O", 0.3029, 0.5696, 0.2901], ["O", 0.6798, 0.7306, 0.3396], ["Si", 0.9239, 0.2881, 0.0089], ["Si", 0.6794, 0.8885, 0.0527], ["Si", 0.4376, 0.495, 0.962], ["O", 0.8197, 0.648, 0.7557], ["O", 0.6777, 0.7925, 0.5613], ["O", 0.211, 0.5817, 0.5897], ["Si", 0.9616, 0.5373, 0.0089], ["O", 0.2088, 0.2346, 0.03], ["O", 0.6841, 0.9178, 0.9183], ["O", 0.0336, 0.6806, 0.6885], ["Hf", 0.677, 0.6671, 0.6767], ["O", 0.8719, 0.5614, 0.3123], ["O", 0.5316, 0.4364, 0.8781], ["O", 0.7663, 0.1535, 0.2108], ["Si", 0.9599, 0.3833, 0.6054], ["O", 0.3353, 0.0988, 0.3883], ["Hf", 0.8033, 0.0414, 0.9076], ["O", 0.9178, 0.2639, 0.6603], ["O", 0.1327, 0.1962, 0.4201], ["Hf", 0.5695, 0.8473, 0.2649], ["O", 0.283, 0.7779, 0.3639], ["O", 0.3581, 0.8138, 0.8031], ["O", 0.4062, 0.643, 0.6788], ["Si", 0.9483, 0.6017, 0.7612], ["Si", 0.7534, 0.7531, 0.4545], ["Si", 0.4074, 0.0041, 0.4634], ["Hf", 0.5117, 0.0655, 0.9649], ["O", 0.548, 0.0676, 0.7988], ["O", 0.7214, 0.3132, 0.7576], ["O", 0.0188, 0.6004, 0.4794], ["Si", 0.1271, 0.1462, 0.0954], ["O", 0.1763, 0.1255, 0.221], ["Si", 0.3227, 0.703, 0.2559], ["Si", 0.3085, 0.2791, 0.9499], ["O", 0.1528, 0.9742, 0.3917], ["O", 0.4871, 0.4953, 0.0882], ["O", 0.9558, 0.4737, 0.7081], ["O", 0.4042, 0.5248, 0.4862], ["O", 0.7954, 0.6289, 0.509], ["O", 0.6736, 0.7678, 0.1141], ["O", 0.9901, 0.6005, 0.8902], ["O", 0.8904, 0.7673, 0.1985], ["Si", 0.184, 0.3021, 0.4873], ["Hf", 0.0772, 0.7348, 0.1434], ["O", 0.3632, 0.4303, 0.6834], ["O", 0.0492, 0.5764, 0.1052], ["O", 0.482, 0.0625, 0.5665], ["O", 0.2596, 0.3808, 0.4042], ["O", 0.9198, 0.9831, 0.2719], ["O", 0.6752, 0.1487, 0.0039], ["Hf", 0.7704, 0.6311, 0.1931], ["Si", 0.5517, 0.4326, 0.1933], ["O", 0.3716, 0.9771, 0.9483], ["O", 0.4537, 0.2373, 0.699], ["O", 0.9993, 0.2012, 0.0845], ["O", 0.326, 0.4143, 0.9653], ["O", 0.7873, 0.0989, 0.7515], ["O", 0.7927, 0.9682, 0.0888], ["Si", 0.8289, 0.2286, 0.7576], ["O", 0.9542, 0.9801, 0.8931], ["O", 0.8812, 0.4252, 0.5005], ["Si", 0.3244, 0.2977, 0.6981], ["O", 0.5702, 0.7229, 0.7929], ["Si", 0.7066, 0.2322, 0.1137], ["O", 0.5987, 0.3051, 0.1564], ["O", 0.5627, 0.9508, 0.1001], ["O", 0.2659, 0.2677, 0.8164], ["O", 0.1356, 0.79, 0.5313], ["O", 0.4604, 0.4117, 0.2965], ["Si", 0.7962, 0.0198, 0.2229], ["Si", 0.3577, 0.4712, 0.3661], ["Si", 0.1003, 0.6644, 0.57], ["Si", 0.3079, 0.9377, 0.8336], ["O", 0.453, 0.7312, 0.2305], ["Hf", 0.5741, 0.3807, 0.7327], ["O", 0.1228, 0.0254, 0.0348], ["O", 0.1714, 0.9321, 0.8416], ["O", 0.806, 0.3167, 0.0715], ["O", 0.6538, 0.5137, 0.2267], ["O", 0.4874, 0.9355, 0.3782], ["Si", 0.4354, 0.7016, 0.8011], ["O", 0.0576, 0.8178, 0.0025], ["Si", 0.2004, 0.0963, 0.353], ["O", 0.065, 0.8051, 0.3014], ["O", 0.7012, 0.9549, 0.291]]}, "structure_after_r2scan": {"lattice_angstrom": [[11.868, 0.256, 0.182], [0.256, 11.796, 0.175], [0.182, 0.175, 11.795]], "sites_fractional": [["O", 0.2451, 0.7321, 0.1489], ["O", 0.3963, 0.6113, 0.9005], ["O", 0.9854, 0.4022, 0.9788], ["O", 0.2712, 0.2521, 0.5903], ["O", 0.8873, 0.224, 0.8895], ["O", 0.3094, 0.9194, 0.5257], ["O", 0.4264, 0.2004, 0.9669], ["Si", 0.0814, 0.9424, 0.9519], ["Si", 0.9326, 0.8424, 0.3003], ["O", 0.0945, 0.3752, 0.5619], ["Si", 0.8974, 0.5525, 0.4485], ["O", 0.863, 0.8182, 0.4196], ["O", 0.6139, 0.5149, 0.6496], ["Si", 0.2126, 0.8663, 0.4479], ["Si", 0.3411, 0.5508, 0.605], ["O", 0.8425, 0.5655, 0.0589], ["Si", 0.4615, 0.088, 0.6934], ["O", 0.3422, 0.0388, 0.7372], ["O", 0.3014, 0.5779, 0.2971], ["O", 0.6787, 0.727, 0.3425], ["Si", 0.9221, 0.2888, 0.0066], ["Si", 0.6816, 0.8873, 0.0544], ["Si", 0.4334, 0.4901, 0.9598], ["O", 0.8148, 0.6461, 0.7583], ["O", 0.6716, 0.7936, 0.5605], ["O", 0.2094, 0.5814, 0.5878], ["Si", 0.9678, 0.5364, 0.0092], ["O", 0.2091, 0.228, 0.0278], ["O", 0.6862, 0.9228, 0.9202], ["O", 0.0255, 0.6797, 0.6836], ["Hf", 0.676, 0.6651, 0.6763], ["O", 0.8718, 0.5571, 0.3176], ["O", 0.527, 0.4277, 0.8747], ["O", 0.7565, 0.1498, 0.2058], ["Si", 0.9675, 0.385, 0.6126], ["O", 0.3305, 0.0963, 0.3869], ["Hf", 0.8057, 0.0438, 0.9105], ["O", 0.9285, 0.264, 0.6647], ["O", 0.1362, 0.2039, 0.4282], ["Hf", 0.5663, 0.8441, 0.2654], ["O", 0.2828, 0.7887, 0.3598], ["O", 0.3527, 0.8147, 0.7994], ["O", 0.3985, 0.6451, 0.6742], ["Si", 0.9449, 0.6014, 0.7624], ["Si", 0.7496, 0.7531, 0.4544], ["Si", 0.4018, 0.0008, 0.4646], ["Hf", 0.5161, 0.0566, 0.9574], ["O", 0.5513, 0.0597, 0.7897], ["O", 0.7231, 0.3133, 0.7522], ["O", 0.0191, 0.6033, 0.4769], ["Si", 0.1259, 0.146, 0.0989], ["O", 0.1698, 0.1342, 0.2264], ["Si", 0.3233, 0.709, 0.2557], ["Si", 0.3104, 0.2756, 0.9505], ["O", 0.1473, 0.9801, 0.3955], ["O", 0.4846, 0.5004, 0.0828], ["O", 0.9574, 0.4726, 0.7149], ["O", 0.4052, 0.524, 0.4856], ["O", 0.7956, 0.6295, 0.5131], ["O", 0.6785, 0.7657, 0.1159], ["O", 0.9891, 0.6026, 0.8888], ["O", 0.8929, 0.7611, 0.1992], ["Si", 0.1906, 0.3056, 0.491], ["Hf", 0.0813, 0.7285, 0.1431], ["O", 0.3659, 0.4307, 0.6824], ["O", 0.0575, 0.5722, 0.0989], ["O", 0.4768, 0.0582, 0.5613], ["O", 0.2649, 0.3833, 0.4051], ["O", 0.911, 0.9788, 0.268], ["O", 0.6753, 0.1506, 0.999], ["Hf", 0.7723, 0.6274, 0.1973], ["Si", 0.5513, 0.4377, 0.1874], ["O", 0.3811, 0.9704, 0.945], ["O", 0.4589, 0.2354, 0.6937], ["O", 0.9979, 0.2008, 0.0834], ["O", 0.3271, 0.4081, 0.9733], ["O", 0.7969, 0.1012, 0.7539], ["O", 0.7895, 0.9647, 0.0892], ["Si", 0.8341, 0.2302, 0.7583], ["O", 0.9606, 0.9901, 0.9074], ["O", 0.889, 0.4274, 0.5088], ["Si", 0.3298, 0.2988, 0.6972], ["O", 0.5614, 0.7175, 0.7887], ["Si", 0.7019, 0.2324, 0.1068], ["O", 0.5949, 0.309, 0.1501], ["O", 0.5623, 0.9492, 0.1012], ["O", 0.2713, 0.2723, 0.8176], ["O", 0.1318, 0.7896, 0.5276], ["O", 0.463, 0.4177, 0.2948], ["Si", 0.7878, 0.0158, 0.2214], ["Si", 0.3594, 0.4748, 0.3677], ["Si", 0.0969, 0.6643, 0.5663], ["Si", 0.3117, 0.941, 0.8347], ["O", 0.4536, 0.7325, 0.2298], ["Hf", 0.5738, 0.3793, 0.7281], ["O", 0.1257, 0.021, 0.0504], ["O", 0.1766, 0.946, 0.8507], ["O", 0.8016, 0.3155, 0.068], ["O", 0.6526, 0.5147, 0.2172], ["O", 0.4824, 0.9288, 0.3802], ["Si", 0.4277, 0.6987, 0.7956], ["O", 0.0646, 0.8181, 0.0048], ["Si", 0.1963, 0.1011, 0.3568], ["O", 0.064, 0.8056, 0.2964], ["O", 0.6934, 0.9507, 0.2897]]}, "run_times": ["r²SCAN and HSE06 on the channel in our DFT code, 2 runs (3 to 12 atoms): 8 to 30 s each on 16 vCPUs (AMD EPYC, Intel Xeon).", "melt, quench and vibrations of the glass with PET-MAD, 6 runs (105 atoms): 878 to 936 s each on 4 vCPUs (Intel Xeon).", "r²SCAN relaxation of the glass in our DFT code, 6 runs (105 atoms): 92 to 231 s each on 16 vCPUs (AMD EPYC, Intel Xeon).", "levels of the glass in our DFT code, once with HSE06 and twice with dielectric-dependent PBE0, 6 runs (105 atoms): 227 to 608 s each on 16 vCPUs (AMD EPYC, Intel Xeon).", "melt and quench of the film with PET-MAD, 16 runs (132 atoms): 794 to 2,226 s each on 4 vCPUs (AMD EPYC, Intel Xeon).", "relaxation of the sheet on the film with PET-MAD and D3, 16 runs (168 atoms): 414 to 734 s each on 4 vCPUs (AMD EPYC).", "r²SCAN+rVV10 relaxation of the stack in our DFT code, 16 runs (168 atoms): 65 to 199 s each on 16 vCPUs (AMD EPYC, Intel Xeon)."]}